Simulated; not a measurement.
{"formula": "BaSnGe3O9", "space_group": "P-6c2", "property": "Mössbauer parameters", "of": {"nucleus": "119Sn"}, "method": {"name": "r²SCAN", "program": "dft", "known_error": "In our tests its isomer shifts missed 27 measured ones by 0.12 mm/s on average, and its splittings were typically a quarter off, and too large for tin(II)."}, "notes": ["The parameters are for atoms at rest. Velocities are for the γ ray of 23.87 keV. The splitting has the sign of eQVzz, for the excited level's tabulated quadrupole moment Q of −132 mb (Stone, IAEA, INDC(NDS)-0833, 2021).", "The isomer shift is against CaSnO₃ or SnO₂, from the density at the nucleus by a straight line that is fitted to the measured shifts of 27 sites. How well it ranks similar crystals hasn't been tested.", "Spin–orbit coupling is left out, which can move the gradients at and beside Sn. In our tests it moved some heavy elements' by next to nothing, and Bi's in Bi₂Se₃ by over half.", "The remaining notes are on the crystal's structure and ground state.", "The gap in r²SCAN is typically 20 to 30% too narrow, by our tests."], "structure": {"cell": {"a": 6.927, "c": 10.302}, "sites": [["Ba", "2a", 0, 0, 0], ["Sn", "2c", "1/3", "2/3", 0], ["Ge", "6k", 0.4453, 0.0389, 0.25], ["O", "6k", 0.3979, 0.268, 0.25], ["O", "12l", 0.0989, 0.4092, 0.1091]], "relaxed_in": "r²SCAN", "starting_structure": "a measured one from the Crystallography Open Database"}, "values": {"sites": {"Sn": {"isomer_shift_mm_per_s": -0.09, "quadrupole_splitting_mm_per_s": 0.06, "Vzz_1e21_V_per_m2": -0.76, "asymmetry": 0, "Vzz_axis": "along c"}}}, "ground_state": {"method": "r²SCAN", "program": "dft", "energy_above_hull_meV_per_atom": 7, "magnetic_order": "none"}, "notes_on_the_results": {"notes": ["By Löwdin's projections, Sn's valence shell holds 0.77 s and 1.42 p electrons, of which the p orbital along the axis of Vzz holds 0.48 electrons, and the two across it 0.47 each on average. These counts move charge from anions to cations, so they compare only between sites with like neighbours, and to about 0.03 electron. In our tests an imbalance of under 0.2 electron followed the gradient poorly. In a few test crystals an s electron was worth about +3.6 mm/s of shift, and a p electron −0.4."]}, "run_times": {"this_property": ["r²SCAN single point with electric field gradients (28 atoms, 144 k-points): 34 s on 4 vCPUs (AMD EPYC).", "r²SCAN single point (28 atoms, 144 k-points): 50 s on 4 vCPUs (AMD EPYC).", "Together these used 5.6 vCPU-minutes."]}}